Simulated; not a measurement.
{"series": "Guests put into the same voids of amorphous Ru₇₀Ta₃₀, in which only the guest changes", "guest": "In", "host": "amorphous Ru₇₀Ta₃₀", "what": "One extra In atom, put in turn into each cell's roomiest void and the roomiest that lies 4.5 Å or more from that, and the lowest way that was found out of the place in which it comes to rest. That can be the site of a host atom, which it has pushed away. These are single hops, often uphill or with neighbours moving too, and not a path across the film.", "method": "Plane-wave PAW DFT in our DFT code, in neutral cells at the host's own lattice, with a Gaussian smearing of 0.1 eV and no vibrational terms. r²SCAN relaxed the atoms to about 0.025 eV/Å, and ran climbing-image elastic bands to 0.06, at the one k-point (¼, ¼, ¼) and without the program's default test that a top has only one unstable direction. Its energies are single points with a search for lower electronic states, on a shifted 2×2×2 mesh, with a smooth cutoff centred on 510 eV, and are extrapolated to no smearing. PBEsol and RPBE have the same structures, scaled to the host's volume in that functional, with no relaxation or search of their own, so a very low barrier can come out negative. They start from r²SCAN's state, or for a foreign guest from V to Ni afresh, with a moment on it.", "search": "The learned potential PET-MAD-S 1.6 let the guest fall, up to six times, to any lower state that it found within 2 Å or behind a barrier under 0.3 eV. It then pulled it in up to 16 directions until it rested in a well 2 Å or more away, and relaxed up to six of those paths. r²SCAN ran up to four of the lowest. From r²SCAN's start, another learned potential then made bands to up to 32 points around the guest, and r²SCAN ran up to three of the lowest. Where r²SCAN met a lower start, both searches proposed again from there, for up to six rounds in all. r²SCAN's lowest band from the last start that moves the guest 1.8 Å or more is given, with any that ends in a well preferred.", "definitions": "The solution energy is the cell's with the guest, less the host's and that of an atom of the guest's element. Where the host relaxed to a lower state once the guest was taken out, that state is the reference (host_settled_by_eV). The barrier is the path's top over its start, and the top over the element is the sum of those two. Any settling of the glass along the path counts in its top and end. An element's reference is its crystal, relaxed in each functional: body-centred tetragonal In. A rate is (kT/h) exp(−barrier/kT), with that prefactor assumed, for a guest that is already at the start. It ignores the hop back, and so is no rate of diffusion. Neighbours lie within 0.45 Å of the sum of the two covalent radii. Charges and volumes are Bader's, and are null where the program warned of unstable basins at or beside the guest, and for Be, whose charges proved erratic. Moments are Hirshfeld's, and in a host that is otherwise no magnet a small one on the cell alone may be an artefact. atoms_near lists those within 3.6 Å of the guest, by their x, y and z from it in Å. band is at the one k-point, and gives each image's distance of the guest from its start in Å, and its energy in eV. Of the other bands, an unfinished one was usually stopped as too high, so its top is no saddle, and one to no well ends under 0.05 eV below its top. band's_warnings are the program's own codes. estimated_change_at_a_relaxed_volume_eV comes from the pressures and the bulk modulus, and isn't included in any value.", "lab_check": "This missed its check. In 16 scored cases in glasses of metals alone, the main method's mean barrier was on average 48% from the measured activation energy of diffusion (Hahn et al., 1987; Dörner and Mehrer, 1991; Sharma et al., 1994; Faupel et al., 2003; Rigoni et al., 2024), and too low in all, where our mark was 20%. So these single hops' barriers and rates shouldn't be taken for those of long-range diffusion. Changes between guests in one glass were off by a mean of 0.18 eV, or 65% of their measured size, and 8 of the 8 over 0.3 eV had the right sign. Ag's mean barrier in CuZr was 32% over a doubtful measurement that we had set aside beforehand. No solution energy was checked.", "known_errors": "Sites differ, so in nitrides and carbides a case's mean solution energy has a standard error of about 0.24 eV (34% of its typical size), and its mean barrier one of 0.23 eV (18%). In other hosts those are 0.16 eV (26%) and 0.18 eV (16%). A missed path leaves a barrier too high, and a missed site leaves a solution energy too high and usually its barrier too low. A settling of the glass that no run exposed counts as binding, and leaves a solution energy too low. The later rounds of the search lowered the first round's top by over 0.1 eV in 161 of 791 voids. In 5% of hops the motion across the top is chiefly the host's, so the barrier of the guest's own step may differ. In 15 cases, a search twice as hard from another seed moved 90 solution energies by a mean of 0.24 eV (31% of their mean size): 22 down and 14 up by over 0.1 eV, and at worst by 2.0. It moved 88 barriers by a mean of 0.29 eV (22% of their mean size): 22 down and 24 up by over 0.1 eV, and at worst by 2.5. It moved those 15 cases' mean barriers by a mean of 0.16 eV (12% of their mean size). Going from the one k-point to the mesh moved 1309 barriers of voids and vacancies by a mean of 0.05 eV (5% of their mean size), and a 3×3×3 mesh then moved 16 voids' barriers by a mean of 0.02 eV (1% of their mean size). VASP's r²SCAN, on the same structures, differed from 23 barriers by a mean of 0.005 eV (0.5% of their mean size). The test of a top's order left 13 voids' barriers unchanged, 12 of them in metallic glasses. Three more, in trial cells of nitrides, gave no comparison, as the repeat found a lower start. No larger cell was tried.", "the_host": {"cells": "3 periodic cells with no surface, chosen from four or five for a low energy and no strong Bragg peak, though so small a cell can be partly ordered or demixed. Learned potentials quenched them from the melt (NEP89, under 1 GPa, at about 100 K/ps; PET-MAD-S 1.6 at about 60 K/ps). The learned PET-MAD-S 1.6 annealed each briefly and kept whichever of 460 or more local disturbances, swaps of unlike atoms among them, lowered it, and r²SCAN relaxed it to about zero stress. Such a glass can still settle further, and a deposited film can be more porous, less pure or crystalline.", "atoms_in_a_cell": {"Ru": 70, "Ta": 30}, "in_r²SCAN_without_spin": {"density_g_cm3": 13.65, "one_cell's_rough_bulk_modulus_GPa": 280, "states_at_the_Fermi_level_per_eV_and_atom": 0.82, "mean_Bader_charges_e": {"Ru": -0.55, "Ta": 1.28}}}, "over_the_voids": {"solution_energy_eV": {"count": 6, "mean": {"r²SCAN": 0.52, "PBEsol": 0.56, "RPBE": 0.72}, "r²SCAN's_range": [-0.52, 1.59], "r²SCAN's_standard_error": 0.29, "methods'_agreement_beyond_0.05_eV": {"on_each_member's_sign": {"agree": 6, "disagree": 0}, "on_each_pair's_order": {"agree": 14, "disagree": 0, "too_close_to_tell": 1}}}, "barrier_eV": {"count": 6, "mean": {"r²SCAN": 1.83, "PBEsol": 1.83, "RPBE": 1.67}, "r²SCAN's_range": [0.62, 3.28], "r²SCAN's_standard_error": 0.39, "methods'_agreement_beyond_0.05_eV": {"on_each_member's_sign": {"agree": 6, "disagree": 0}, "on_each_pair's_order": {"agree": 15, "disagree": 0}}}, "top_over_the_element_eV": {"count": 6, "mean": {"r²SCAN": 2.35, "PBEsol": 2.39, "RPBE": 2.39}, "r²SCAN's_range": [1.38, 3.51], "r²SCAN's_standard_error": 0.31, "methods'_agreement_beyond_0.05_eV": {"on_each_member's_sign": {"agree": 6, "disagree": 0}, "on_each_pair's_order": {"agree": 14, "disagree": 0, "too_close_to_tell": 1}}}}, "voids": [{"cell": 1, "took_the_site_of_a_host_atom": "Ru", "solution_energy_eV": {"r²SCAN": 1.59, "PBEsol": 1.73, "RPBE": 1.75}, "barrier_eV": {"r²SCAN": 0.62, "PBEsol": 0.57, "RPBE": 0.56}, "top_over_the_element_eV": {"r²SCAN": 2.21, "PBEsol": 2.3, "RPBE": 2.31}, "end_over_start_eV": {"r²SCAN": 0.49, "PBEsol": 0.33, "RPBE": 0.47}, "log10_of_the_hop's_rate_per_s": {"100 °C": {"r²SCAN": 4.5, "PBEsol": 5.2, "RPBE": 5.3, "spread": 0.8}, "400 °C": {"r²SCAN": 8.5, "PBEsol": 8.9, "RPBE": 8.9, "spread": 0.4}}, "in_r²SCAN": {"start's_distance_from_the_void_Å": 2.2, "at_the_start": {"neighbours": {"Ru": {"count": 7, "shortest_Å": 2.64, "mean_Å": 2.77}, "Ta": {"count": 4, "shortest_Å": 2.76, "mean_Å": 2.87}}, "charge_e": 0.13, "volume_Å³": 15.8, "moment_μB": 0.0}, "host_atoms_displaced_over_1_Å_at_the_start": {"Ru": 2}, "rise_in_the_cell's_pressure_on_insertion_GPa": 3.64, "estimated_change_at_a_relaxed_volume_eV": {"solution_energy": -0.23, "barrier": -0.02}, "at_the_top": {"neighbours": {"Ru": {"count": 6, "shortest_Å": 2.59, "mean_Å": 2.79}, "Ta": {"count": 5, "shortest_Å": 2.75, "mean_Å": 2.9}}, "charge_e": 0.0, "volume_Å³": 16.1, "moment_μB": 0.0, "atoms_near": "Ru -0.56 -0.93 2.35; Ru 1.99 0.75 -1.49; Ru 2.48 -0.22 1.02; Ta 0.92 2.54 0.52; Ta -1.71 -0.26 -2.15; Ru -1.41 1.80 1.58; Ta -2.64 -0.54 0.77; Ta 1.29 -2.21 -1.25; Ru -1.14 -2.60 -0.16; Ru 0.88 -2.74 1.51; Ta -2.16 2.44 -0.85; Ru 0.88 1.22 3.05; Ru -0.14 1.74 -3.09; Ru 0.78 -0.76 -3.39"}, "moving_most_across_the_top": "the guest", "at_the_end": {"neighbours": {"Ru": {"count": 7, "shortest_Å": 2.58, "mean_Å": 2.75}, "Ta": {"count": 4, "shortest_Å": 2.74, "mean_Å": 3.0}}, "charge_e": 0.15, "volume_Å³": 15.5, "moment_μB": 0.0}, "jump_Å": 2.12, "neighbours_left_behind": 5, "other_atoms_that_moved_over_1_Å": ["Ru 2.6", "Ru 1.8", "Ru 1.4"], "band": [[0.0, 0.0], [0.1, 0.33], [0.1, 0.51], [0.5, 0.68], [0.9, 0.46], [1.1, 0.4], [1.4, 0.49], [1.7, 0.56], [1.9, 0.45], [2.0, 0.29], [2.1, 0.31]], "band's_warnings": ["neb_end_point"], "other_bands'_tops_eV": ["0.82", "2.89 (unfinished)", "3.64 (unfinished)"], "moved_with_spin": false, "rise_in_the_cell's_pressure_from_start_to_top_GPa": 0.16}}, {"cell": 1, "took_the_site_of_a_host_atom": "Ru", "solution_energy_eV": {"r²SCAN": 0.89, "PBEsol": 1.23, "RPBE": 1.12}, "end_over_start_eV": {"PBEsol": 0.79, "RPBE": 0.66}, "log10_of_the_hop's_rate_per_s": {"100 °C": {"r²SCAN": -14.4, "PBEsol": -13.6, "RPBE": -11.9, "spread": 2.5}, "400 °C": {"r²SCAN": -2.0, "PBEsol": -1.5, "RPBE": -0.6, "spread": 1.4}}, "in_r²SCAN": {"start's_distance_from_the_void_Å": 4.2, "at_the_start": {"neighbours": {"Ru": {"count": 8, "shortest_Å": 2.59, "mean_Å": 2.82}, "Ta": {"count": 4, "shortest_Å": 2.69, "mean_Å": 3.02}}, "charge_e": 0.28, "volume_Å³": 15.6, "moment_μB": 0.0, "atoms_near": "Ru 1.24 1.98 1.12; Ru 1.13 -0.41 2.32; Ta -2.04 -0.22 -1.73; Ru -0.89 -2.40 -0.89; Ru -1.22 2.40 -0.61; Ru 1.64 -2.35 0.08; Ru 2.87 0.04 0.14; Ru -2.26 -1.23 1.32; Ta 1.58 -1.22 -2.17; Ta -1.25 1.17 2.58; Ru 0.39 0.78 -3.10; Ta 1.40 2.75 -1.29; Ru -0.31 -3.05 1.65"}, "host_atoms_displaced_over_1_Å_at_the_start": {"Ru": 13, "Ta": 5}, "rise_in_the_cell's_pressure_on_insertion_GPa": 4.22, "estimated_change_at_a_relaxed_volume_eV": {"solution_energy": -0.31, "barrier": -0.04}, "at_the_top": {"neighbours": {"Ru": {"count": 10, "shortest_Å": 2.62, "mean_Å": 2.74}, "Ta": {"count": 1, "shortest_Å": 3.14, "mean_Å": 3.14}}, "charge_e": 0.51, "volume_Å³": 14.4, "moment_μB": 0.0}, "moving_most_across_the_top": "Ru, 2.8 Å from the guest", "at_the_end": {"neighbours": {"Ru": {"count": 10, "shortest_Å": 2.57, "mean_Å": 2.78}, "Ta": {"count": 1, "shortest_Å": 2.96, "mean_Å": 2.96}}, "charge_e": 0.48, "volume_Å³": 14.4, "moment_μB": 0.0}, "jump_Å": 3.01, "neighbours_left_behind": 8, "other_atoms_that_moved_over_1_Å": ["Ru 2.5", "Ru 1.8", "Ta 1.8", "Ru 1.6", "Ru 1.3", "Ru 1.3", "Ru 1.1"], "band": [[0.0, 0.0], [0.5, 0.3], [1.2, 0.96], [1.7, 1.05], [1.8, 1.05], [2.3, 1.68], [2.6, 1.91], [2.6, 1.69], [2.6, 1.15], [2.6, 0.89], [3.0, 0.55]], "other_bands'_tops_eV": ["2.14", "1.00 (to no well)", "3.02 (unfinished)", "3.56 (unfinished)"], "moved_with_spin": false, "rise_in_the_cell's_pressure_from_start_to_top_GPa": 0.27}}, {"cell": 2, "doubts": ["Some of these results are doubtful; see the notes after them."], "solution_energy_eV": {"r²SCAN": 0.73, "PBEsol": 0.67, "RPBE": 0.91}, "barrier_eV": {"r²SCAN": 1.44, "PBEsol": 1.38, "RPBE": 1.29}, "top_over_the_element_eV": {"r²SCAN": 2.17, "PBEsol": 2.05, "RPBE": 2.2}, "end_over_start_eV": {"r²SCAN": 0.99, "PBEsol": 1.05, "RPBE": 0.94}, "log10_of_the_hop's_rate_per_s": {"100 °C": {"r²SCAN": -6.6, "PBEsol": -5.8, "RPBE": -4.5, "spread": 2.1}, "400 °C": {"r²SCAN": 2.3, "PBEsol": 2.8, "RPBE": 3.5, "spread": 1.2}}, "in_r²SCAN": {"start's_distance_from_the_void_Å": 0.6, "at_the_start": {"neighbours": {"Ru": {"count": 6, "shortest_Å": 2.57, "mean_Å": 2.77}, "Ta": {"count": 5, "shortest_Å": 2.69, "mean_Å": 2.86}}, "charge_e": -0.05, "volume_Å³": 16.0, "moment_μB": 0.0, "atoms_near": "Ru -1.73 0.65 -1.78; Ru 0.38 2.64 0.05; Ru -2.47 0.46 0.93; Ta 2.03 0.06 1.77; Ru 0.67 -1.41 -2.24; Ru 0.84 -2.61 0.40; Ta -1.37 -2.30 -0.85; Ta 2.19 1.26 -1.26; Ta -0.91 -1.62 2.17; Ta -0.57 1.95 2.37; Ru 2.88 -1.30 -0.60"}, "host_atoms_displaced_over_1_Å_at_the_start": {"Ru": 1}, "rise_in_the_cell's_pressure_on_insertion_GPa": 3.4, "estimated_change_at_a_relaxed_volume_eV": {"solution_energy": -0.2, "barrier": -0.08}, "at_the_top": {"neighbours": {"Ru": {"count": 5, "shortest_Å": 2.58, "mean_Å": 2.66}, "Ta": {"count": 7, "shortest_Å": 2.94, "mean_Å": 3.2}}, "charge_e": 0.26, "volume_Å³": 16.5, "moment_μB": 0.0, "atoms_near": "Ru 1.25 -1.22 -1.90; Ru -1.73 1.55 -1.16; Ru -2.03 0.88 1.46; Ru 1.22 -2.19 0.92; Ru 0.52 2.69 0.64; Ta -0.56 -1.24 2.60; Ta 2.16 0.40 2.03; Ta 2.52 1.58 -0.74; Ta -1.65 -0.84 -2.63; Ta -0.57 -3.18 -0.71; Ru 3.26 -0.92 -0.11; Ta 0.80 1.05 -3.14; Ta -3.45 -0.24 -0.25"}, "moving_most_across_the_top": "Ru, 4.3 Å from the guest", "at_the_end": {"neighbours": {"Ru": {"count": 7, "shortest_Å": 2.65, "mean_Å": 2.83}, "Ta": {"count": 5, "shortest_Å": 2.83, "mean_Å": 2.89}}, "charge_e": 0.2, "volume_Å³": 15.6, "moment_μB": 0.0}, "jump_Å": 2.4, "neighbours_left_behind": 5, "other_atoms_that_moved_over_1_Å": ["Ta 2.3", "Ru 1.7"], "band": [[0.0, 0.0], [0.1, 0.03], [0.5, 0.56], [0.7, 0.7], [0.7, 1.43], [0.7, 1.33], [0.8, 1.3], [1.4, 1.43], [2.1, 1.22], [2.3, 1.1], [2.4, 0.96]], "band's_warnings": ["neb_end_point"], "other_bands'_tops_eV": ["2.18", "1.99 (unfinished)", "2.12 (unfinished)", "3.11 (unfinished)"], "moved_with_spin": false, "rise_in_the_cell's_pressure_from_start_to_top_GPa": 0.61}, "notes_on_the_results": {"doubts": ["The motion across the top is chiefly that of other atoms, so the barrier of the hopping atom's own step may differ."]}}, {"cell": 2, "took_the_site_of_a_host_atom": "Ru", "doubts": ["Some of these results are doubtful; see the notes after them."], "solution_energy_eV": {"r²SCAN": 0.23, "PBEsol": 0.16, "RPBE": 0.39}, "barrier_eV": {"r²SCAN": 3.28, "PBEsol": 3.35, "RPBE": 3.08}, "top_over_the_element_eV": {"r²SCAN": 3.51, "PBEsol": 3.51, "RPBE": 3.47}, "end_over_start_eV": {"r²SCAN": 2.72, "PBEsol": 2.85, "RPBE": 2.57}, "log10_of_the_hop's_rate_per_s": {"100 °C": {"r²SCAN": -31.4, "PBEsol": -32.4, "RPBE": -28.7, "spread": 3.7}, "400 °C": {"r²SCAN": -11.4, "PBEsol": -11.9, "RPBE": -9.9, "spread": 2.0}}, "in_r²SCAN": {"start's_distance_from_the_void_Å": 1.6, "at_the_start": {"neighbours": {"Ru": {"count": 9, "shortest_Å": 2.64, "mean_Å": 2.83}, "Ta": {"count": 3, "shortest_Å": 2.93, "mean_Å": 3.0}}, "charge_e": 0.36, "volume_Å³": 15.4, "moment_μB": 0.0, "atoms_near": "Ru -1.03 -2.41 0.27; Ru 1.14 -1.10 2.15; Ru -0.23 2.69 0.44; Ru 0.19 0.18 -2.78; Ru -2.56 1.08 0.39; Ru -1.56 -0.61 2.29; Ru 1.99 1.58 1.40; Ta 2.04 1.60 -1.36; Ru -1.14 2.08 -1.74; Ta -2.46 -0.41 -1.72; Ta 1.74 -1.92 -1.58; Ru 3.09 -0.44 0.26; Ru 0.31 1.21 3.33; Ru -0.69 -2.55 -2.42"}, "host_atoms_displaced_over_1_Å_at_the_start": {"Ru": 2}, "rise_in_the_cell's_pressure_on_insertion_GPa": 3.13, "estimated_change_at_a_relaxed_volume_eV": {"solution_energy": -0.17, "barrier": -0.19}, "at_the_top": {"neighbours": {"Ru": {"count": 7, "shortest_Å": 2.61, "mean_Å": 2.81}, "Ta": {"count": 5, "shortest_Å": 2.92, "mean_Å": 3.07}}, "charge_e": 0.29, "volume_Å³": 16.5, "moment_μB": 0.0, "cell's_moment_μB": 0.9}, "moving_most_across_the_top": "Ru, 6.3 Å from the guest", "at_the_end": {"neighbours": {"Ru": {"count": 6, "shortest_Å": 2.59, "mean_Å": 2.76}, "Ta": {"count": 5, "shortest_Å": 2.87, "mean_Å": 3.05}}, "charge_e": 0.21, "volume_Å³": 16.8, "moment_μB": 0.0}, "jump_Å": 2.52, "neighbours_left_behind": 8, "other_atoms_that_moved_over_1_Å": ["Ru 3.5", "Ru 1.4", "Ru 1.1", "Ru 1.0", "Ru 1.0"], "band": [[0.0, 0.0], [0.1, 0.07], [0.3, 0.79], [0.6, 1.22], [0.8, 2.02], [1.1, 2.54], [1.8, 3.28], [2.3, 3.36], [2.5, 3.42], [2.6, 3.23], [2.5, 2.94]], "other_bands'_tops_eV": ["3.54 (unfinished)", "3.84 (unfinished)", "3.91 (unfinished)", "4.23 (unfinished)", "4.45 (unfinished)"], "proposed_paths_that_gave_no_band": 1, "moved_with_spin": false, "rise_in_the_cell's_pressure_from_start_to_top_GPa": 1.41}, "notes_on_the_results": {"doubts": ["The motion across the top is chiefly that of other atoms, so the barrier of the hopping atom's own step may differ."]}}, {"cell": 3, "doubts": ["Some of these results are doubtful; see the notes after them."], "solution_energy_eV": {"r²SCAN": -0.52, "PBEsol": -0.6, "RPBE": -0.31}, "barrier_eV": {"r²SCAN": 2.42, "PBEsol": 2.46, "RPBE": 2.22}, "top_over_the_element_eV": {"r²SCAN": 1.9, "PBEsol": 1.85, "RPBE": 1.9}, "end_over_start_eV": {"r²SCAN": 1.13, "PBEsol": 1.23, "RPBE": 1.12}, "log10_of_the_hop's_rate_per_s": {"100 °C": {"r²SCAN": -19.7, "PBEsol": -20.3, "RPBE": -17.0, "spread": 3.3}, "400 °C": {"r²SCAN": -4.9, "PBEsol": -5.3, "RPBE": -3.4, "spread": 1.9}}, "in_r²SCAN": {"start's_distance_from_the_void_Å": 1.0, "at_the_start": {"neighbours": {"Ru": {"count": 11, "shortest_Å": 2.64, "mean_Å": 2.86}, "Ta": {"count": 2, "shortest_Å": 3.17, "mean_Å": 3.21}}, "charge_e": 0.53, "volume_Å³": 14.9, "moment_μB": 0.0, "atoms_near": "Ru 2.17 0.89 1.21; Ru -2.66 0.33 -0.57; Ru 1.03 0.56 -2.47; Ru -1.35 1.74 1.64; Ru -0.56 -2.69 0.15; Ru 0.96 -2.00 -1.76; Ru -2.12 -1.04 1.62; Ru 0.64 2.80 -0.17; Ru 1.86 -2.06 0.83; Ru -1.16 2.10 -1.82; Ta -1.20 -0.80 -2.83; Ta 0.11 -1.64 2.81; Ru 3.08 -0.55 -1.11"}, "host_atoms_displaced_over_1_Å_at_the_start": {"Ru": 20, "Ta": 6}, "rise_in_the_cell's_pressure_on_insertion_GPa": 2.87, "estimated_change_at_a_relaxed_volume_eV": {"solution_energy": -0.15, "barrier": -0.16}, "at_the_top": {"neighbours": {"Ru": {"count": 9, "shortest_Å": 2.67, "mean_Å": 2.85}, "Ta": {"count": 2, "shortest_Å": 3.25, "mean_Å": 3.29}}, "charge_e": 0.56, "volume_Å³": 16.1, "moment_μB": 0.0, "atoms_near": "Ru 2.37 0.64 1.05; Ru -1.99 -1.23 1.39; Ru -2.61 0.08 -0.85; Ru 0.89 2.59 -0.30; Ru 1.18 0.24 -2.58; Ru -0.44 -2.88 0.00; Ru 1.93 -2.10 0.64; Ru -0.93 1.81 -2.20; Ru 1.10 -2.21 -1.89; Ta 0.23 -1.83 2.67; Ta -1.04 -1.10 -2.98; Ru -2.15 2.65 -0.21; Ru -0.90 2.91 1.64; Ru 0.65 0.68 3.40"}, "moving_most_across_the_top": "Ru, 3.5 Å from the guest", "at_the_end": {"neighbours": {"Ru": {"count": 10, "shortest_Å": 2.61, "mean_Å": 2.87}, "Ta": {"count": 2, "shortest_Å": 2.82, "mean_Å": 2.94}}, "charge_e": 0.39, "volume_Å³": 15.4, "moment_μB": 0.0}, "jump_Å": 2.56, "neighbours_left_behind": 8, "other_atoms_that_moved_over_1_Å": ["Ru 2.6", "Ru 2.6", "Ru 2.0", "Ru 1.7"], "band": [[0.0, 0.0], [0.2, 0.9], [0.3, 2.42], [0.3, 1.52], [0.8, 1.49], [1.3, 1.92], [1.7, 2.03], [1.9, 1.81], [2.1, 1.59], [2.5, 1.42], [2.6, 1.21]], "other_bands'_tops_eV": ["3.22", "3.27", "3.79", "3.06 (unfinished)", "3.12 (unfinished)"], "moved_with_spin": false, "rise_in_the_cell's_pressure_from_start_to_top_GPa": 1.3}, "notes_on_the_results": {"doubts": ["The motion across the top is chiefly that of other atoms, so the barrier of the hopping atom's own step may differ."]}}, {"cell": 3, "solution_energy_eV": {"r²SCAN": 0.21, "PBEsol": 0.18, "RPBE": 0.47}, "barrier_eV": {"r²SCAN": 1.17, "PBEsol": 1.28, "RPBE": 1.05}, "top_over_the_element_eV": {"r²SCAN": 1.38, "PBEsol": 1.47, "RPBE": 1.52}, "end_over_start_eV": {"r²SCAN": 0.79, "PBEsol": 0.98, "RPBE": 0.73}, "log10_of_the_hop's_rate_per_s": {"100 °C": {"r²SCAN": -3.0, "PBEsol": -4.4, "RPBE": -1.3, "spread": 3.1}, "400 °C": {"r²SCAN": 4.4, "PBEsol": 3.5, "RPBE": 5.3, "spread": 1.8}}, "host_settled_by_eV": {"r²SCAN": 0.26}, "in_r²SCAN": {"start's_distance_from_the_void_Å": 0.9, "at_the_start": {"neighbours": {"Ru": {"count": 5, "shortest_Å": 2.58, "mean_Å": 2.66}, "Ta": {"count": 5, "shortest_Å": 2.73, "mean_Å": 2.96}}, "charge_e": 0.15, "volume_Å³": 15.6, "moment_μB": 0.0, "atoms_near": "Ru 1.02 -1.21 -2.04; Ru 2.15 1.16 0.87; Ru -0.22 2.05 1.62; Ru 0.81 -2.49 0.39; Ta -2.08 0.49 -1.71; Ru -2.31 0.15 1.65; Ta 0.26 -0.66 2.76; Ta -2.06 -2.00 -0.24; Ta 0.16 2.78 -0.99; Ru 0.08 1.33 -3.05; Ru 3.08 -1.28 -0.20; Ta 2.69 0.91 -1.82; Ru -2.50 2.51 -0.09"}, "host_atoms_displaced_over_1_Å_at_the_start": {"Ru": 6}, "rise_in_the_cell's_pressure_on_insertion_GPa": 2.87, "estimated_change_at_a_relaxed_volume_eV": {"solution_energy": -0.15, "barrier": -0.12}, "at_the_top": {"neighbours": {"Ru": {"count": 8, "shortest_Å": 2.5, "mean_Å": 2.85}, "Ta": {"count": 3, "shortest_Å": 2.67, "mean_Å": 3.11}}, "charge_e": 0.43, "volume_Å³": 15.9, "moment_μB": 0.0}, "moving_most_across_the_top": "the guest", "at_the_end": {"neighbours": {"Ru": {"count": 9, "shortest_Å": 2.58, "mean_Å": 2.82}, "Ta": {"count": 2, "shortest_Å": 2.96, "mean_Å": 3.08}}, "charge_e": 0.39, "volume_Å³": 16.0, "moment_μB": 0.0}, "jump_Å": 2.31, "neighbours_left_behind": 6, "other_atoms_that_moved_over_1_Å": ["Ru 2.2", "Ta 1.2", "Ru 1.1"], "band": [[0.0, 0.0], [0.1, 0.18], [0.1, 0.77], [0.2, 1.04], [0.3, 0.84], [0.3, 0.92], [0.8, 1.11], [1.3, 1.21], [2.0, 0.97], [2.2, 0.87], [2.3, 0.74]], "other_bands'_tops_eV": ["1.46", "1.35 (unfinished)", "1.98 (unfinished)", "2.00 (unfinished)"], "proposed_paths_that_gave_no_band": 1, "moved_with_spin": false, "rise_in_the_cell's_pressure_from_start_to_top_GPa": 1.06}}], "run_times": ["a search for paths on the learned potential PET-MAD-S 1.6 (101 atoms): 5,711 s on 16 vCPUs (AMD EPYC).", "r²SCAN relaxations and elastic bands in our DFT code, for a guest in a void, 15 runs (101 atoms): 23 to 182 s each on one H100.", "searches for saddles and their ends with a learned potential, and not DFT, 7 runs (101 atoms): 25 to 142 s each on one shared H100.", "searches for lower electronic states, and single points in r²SCAN, PBEsol and RPBE, in our DFT code, 8 runs (100 to 101 atoms): 57 to 152 s each on one H100.", "a search for paths on the learned potential PET-MAD-S 1.6, 2 runs (101 atoms): 2,262 to 2,817 s each on 4 vCPUs (AMD EPYC, Intel Xeon).", "r²SCAN relaxation of an element's crystal in our DFT code (1 atoms): 19 s on 8 vCPUs (AMD EPYC).", "PBEsol relaxation of an element's crystal in our DFT code (1 atoms): 16 s on 8 vCPUs (AMD EPYC).", "RPBE relaxation of an element's crystal in our DFT code (1 atoms): 20 s on 8 vCPUs (AMD EPYC).", "searches for lower electronic states, and single points in r²SCAN, PBEsol and RPBE, in our DFT code, 2 runs (100 atoms): 44 to 48 s each on one H200."]}